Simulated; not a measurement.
{"formula": "Sr2CeTcO6", "space_group": "P2_1/c", "property": "magnetic ordering temperature, exchange couplings and magnons", "method": {"name": "r²SCAN fit to collinear orders' energies, with a classical Monte Carlo", "program": "The DFT code and UppASD 6.0.2", "known_error": "On insulators in our tests, it came within a quarter of the measured ordering temperature for 8 of 17, and was mostly too high."}, "notes": ["These values belong to the calculated collinear order, which may well not be the real one, and another order would have others.", "The couplings are from the energies of collinear orders, with the relaxed crystal held. 17 runs were made, in cells of up to 40 atoms. The k-meshes have 32 to 72 points.", "The magnons are from linear spin-wave theory without anisotropy.", "The Curie–Weiss temperature is much rougher than an ordering temperature, and can have the wrong sign where couplings compete.", "A coupling's neighbours are the number of such pairs that an atom of its first site has, on average.", "With the same couplings, quantum spins S would have mean-field and Curie–Weiss temperatures (S + 1)/S times as large as these classical ones.", "The remaining notes are on the crystal's structure and ground state.", "r²SCAN can choose the wrong magnetic order, or give one to a crystal that really has none."], "caution": "Some of these results are doubtful; see the notes after them.", "values": {"neel_temperature_K": 29, "mean_field_temperature_K": 53, "curie_weiss_temperature_K": -116, "model_keeps_the_order": true, "magnon_bandwidth_meV": 16, "fastest_magnon_speed_km_per_s": 9.7, "slowest_magnon_speed_km_per_s": 1.9, "mean_spins_with_what_they_induce_μB": {"Tc": 3.0}, "chief_couplings": [{"pair": "Tc–Tc", "distance_Å": 5.84, "neighbours": 4, "spins": "opposed", "J_meV": -2.99}, {"pair": "Tc–Tc", "distance_Å": 5.84, "neighbours": 2, "spins": "parallel", "J_meV": -1.88}, {"pair": "Tc–Tc", "distance_Å": 5.87, "neighbours": 4, "spins": "opposed", "J_meV": -2.48}, {"pair": "Tc–Tc", "distance_Å": 5.9, "neighbours": 2, "spins": "parallel", "J_meV": -3.2}, {"pair": "Tc–Tc", "distance_Å": 8.27, "neighbours": 2, "spins": "parallel", "J_meV": 0.34}, {"pair": "Tc–Tc", "distance_Å": 8.29, "neighbours": 2, "spins": "parallel", "J_meV": 0.7}]}, "structure": {"cell": {"a": 5.831, "b": 5.897, "c": 10.084, "beta": 124.92}, "sites": [["Sr", "4e", 0.2606, 0.0385, 0.7509], ["Ce", "2a", 0, 0, 0], ["Tc", "2d", 0.5, 0, 0.5], ["O", "4e", 0.1827, 0.0226, 0.2638], ["O", "4e", 0.2679, 0.6997, 0.0426], ["O", "4e", 0.3471, 0.2239, 0.0435]], "relaxed_in": "r²SCAN", "starting_structure": "a calculated one from the Alexandria database"}, "ground_state": {"method": "r²SCAN", "program": "dft", "energy_above_hull_meV_per_atom": 34, "magnetic_order": "antiferromagnetic"}, "notes_on_the_results": {"notes": ["They are fitted to E = −Σ J e·e over pairs of unit vectors, so a positive J favours parallel spins. There are 6 couplings, out to 8.3 Å, which take in those of longer bonds. The fit has no separate term for one bond within that reach, at 8.29 Å, so its coupling is either missing or taken in by others. The fit misses the energies by 0.13 meV per spin, where those energies span 22 meV per spin.", "All of one atom's couplings add up to: Tc +13.8 meV. In such a sum each counts as positive where it favours this order. In the model, parallel spins lie 22 meV per spin above this order, with the structure held.", "In the model this order is stable against every small turn, so no spiral, canting or other order lies lower.", "Couplings that oppose this order cancel 42% of those that favour it. The Monte Carlo's figure is sensitive to errors in that share.", "The remaining notes are on the crystal's structure and ground state.", "Without a U, the gap in r²SCAN of a compound with moments on an open d shell can be several times too narrow."]}, "run_times": {"this_property": ["r²SCAN single point, 17 runs (spin-polarised): from 17 s (20 atoms, 72 k-points) to 83 s (40 atoms, 36 k-points) on 16 vCPUs (Intel Xeon), summing to 11 min.", "UppASD, classical Heisenberg Monte Carlo temperature scan with the model's ground state and spin waves (2 spins and 16 couplings per cell, supercells of some thousands of spins): 24 s on 16 vCPUs (AMD EPYC).", "Together these used 3.2 vCPU-hours."]}}